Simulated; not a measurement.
{"formula": "Ta2FeB2", "space_group": "Cmmm", "property": "electric field gradients and quadrupole couplings", "method": {"name": "r²SCAN", "program": "dft", "known_error": "In our tests on 74 crystals, none a known magnet or with a U, 83 quadrupole couplings lay typically 10% from the measured ones, but small ones can be far off, and in four salts with nearly degenerate d orbitals Fe's Mössbauer splittings were mostly 1.6 to 3 times too large."}, "notes": ["The gradients are for atoms at rest. Vzz is the tensor's principal value of largest size. A coupling is the size of eQVzz/h, for the isotope's tabulated quadrupole moment Q (Stone, IAEA, INDC(NDS)-0833, 2021).", "Spin–orbit coupling is left out, which can move the gradients at and beside Ta. In our tests it moved some heavy elements' by next to nothing, and Bi's in Bi₂Se₃ by over half.", "The gradients are those of the magnetic state, whose order, uneven filling of the orbitals or slight distortion can give a site a gradient or an asymmetry that the structure's symmetry forbids. Where it makes a site's atoms differ, the largest is given. An NQR line leaves out the hyperfine field of that order, which would split it.", "The remaining notes are on the crystal's structure and ground state.", "r²SCAN puts the magnetic metals Cr, Fe and Co too low in energy beside many of their compounds, so one that has been made can seem unstable, most of all where that element is among its competing phases.", "r²SCAN can give a metal moments that are too large, or that the real one lacks, and can choose the wrong order."], "caution": "Some of these results are doubtful; see the notes after them.", "structure": {"cell": {"a": 3.072, "b": 11.373, "c": 3.242}, "sites": [["Ta", "4i", 0, 0.135, 0], ["Fe", "2c", 0.5, 0, 0.5], ["B", "4j", 0, 0.2921, 0.5]], "relaxed_in": "r²SCAN", "starting_structure": "a calculated one from the Open Quantum Materials Database"}, "values": {"sites": {"Ta": {"Vzz_1e21_V_per_m2": -5.99, "asymmetry": 0.57, "isotope": "181Ta", "quadrupole_coupling_size_MHz": 459, "highest_NQR_line_MHz": 94.9}, "Fe": {"Vzz_1e21_V_per_m2": -1.0, "asymmetry": 0.73}, "B": {"Vzz_1e21_V_per_m2": -0.15, "asymmetry": 0.21, "Vzz_axis": "along c", "isotope": "11B", "quadrupole_coupling_size_MHz": 0.147, "highest_NQR_line_MHz": 0.074}}}, "ground_state": {"method": "r²SCAN", "program": "dft", "energy_above_hull_meV_per_atom": 43, "magnetic_order": "antiferromagnetic", "kind_of_order_is_decided_in_this_method": false}, "notes_on_the_results": {"notes": ["By Löwdin's projections, B's p orbital along the axis of Vzz holds 0.95 electrons, and the two across it 0.89 each on average. These counts move charge from anions to cations, so they compare only between sites with like neighbours, and to about 0.03 electron. In our tests an imbalance of under 0.2 electron followed the gradient poorly.", "At Ta and Fe, a coarser mesh of k-points may change the gradient by up to a quarter, or by 0.04 × 10²¹ V/m² where it is small.", "The remaining notes are on the crystal's structure and ground state.", "The crystal lies 43 meV per atom above another structure of this formula, in space group P4/mbm.", "The magnetic order is undecided, since the lowest states are too close to rank with confidence."]}, "run_times": {"this_property": ["r²SCAN single point with electric field gradients, 2 runs (10 atoms, spin-polarised): 70 s (1,620 k-points) and 1.9 min (3,432 k-points) on 16 vCPUs (Intel Xeon).", "r²SCAN single point (10 atoms, 864 k-points, spin-polarised): 68 s on 16 vCPUs (Intel Xeon).", "Together these used 67 vCPU-minutes."]}}